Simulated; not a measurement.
{"formula": "CaCu3Al2", "space_group": "P6/mmm", "property": "optical response and colour of a metal", "method": {"name": "r²SCAN", "program": "dft", "known_error": "In our tests on 21 metals, its reflectance near 633 nm missed the measured one by 4 percentage points in the median, but by 19 to 28 in copper, TiN and AuAl₂, and in an earlier test by 38 in VN."}, "notes": ["The spectrum is that of independent particles, without local fields or spin–orbit coupling. The free electrons' damping isn't calculated, but taken as 0.1 eV. The transitions between bands are smeared by 0.1 eV, and their lifetimes, which would smooth peaks and dips, are left out.", "A reflectance is a flat surface's at normal incidence, and the colour is that of its mirror reflection in daylight. They and ε are means over polarisations. The film is free-standing and has that mean ε, and the sunlight is AM1.5G. The sphere is far smaller than the wavelength, and a value for a range is a mean over photon energy.", "r²SCAN puts the filled d bands of Cu too high, so any transitions from them begin too low, in a true metal by some tenths of an eV.", "The lowest plasmon is taken as the first energy at which ε₁ rises through zero with an ε₂ under 2, or under 5 if that zero is sharp. The strongest peak of energy loss can lie far higher. Over 8 eV ε₁ often grazes zero, so the plasmon can be many eV wide, and another zero could have counted. Its energy hasn't been tested against measurement."], "caution": "The crystal's structure or ground state is in some doubt; see the notes after the results.", "values": {"unscreened_plasma_energy_of_free_electrons_eV": 5.8, "least_unscreened_plasma_energy_over_polarisations_eV": 5.15, "polarisation_of_plasmon_and_onset": "along c", "lowest_plasmon_eV": 13.72, "interband_onset_eV": null, "reflectance_percent": {"450 nm": 53, "550 nm": 53, "633 nm": 58, "650 nm": 61}, "permittivity_at_633_nm": {"ε1": -5.5, "ε2": 9.8}, "interband_ε2": {"0.5 eV": 83, "0.75 eV": 46, "1 eV": 29, "1.25 eV": 13, "1.5 eV": 8.1, "2 eV": 10, "3 eV": 6.7, "5 eV": 6.5}, "plasmonic_quality_−ε1/ε2_at_633_nm": 0.56, "colour_CIELAB": {"L*": 78, "a*": 4, "b*": 2, "C*": 4}, "sunlight_absorbed_by_an_opaque_piece_percent": 31, "daylight_through_a_10_nm_film_percent": 36, "width_of_hyperbolic_range_eV": 0.0, "absorption_of_a_small_sphere_in_water_um2_per_um3": {"400 to 700 nm": 25, "700 to 1350 nm": 4.7}, "mean_interband_ε2_from_800_to_2500_nm": 31}, "structure": {"cell": {"a": 5.279, "c": 3.992}, "sites": [["Ca", "1a", 0, 0, 0], ["Cu", "3g", 0.5, 0, 0.5], ["Al", "2c", "1/3", "2/3", 0]], "relaxed_in": "r²SCAN", "starting_structure": "a calculated one from the Open Quantum Materials Database"}, "ground_state": {"method": "r²SCAN", "program": "dft", "energy_above_hull_meV_per_atom": 24, "magnetic_order": "none"}, "notes_on_the_results": {"notes": ["The free electrons' plasma energy is 5.80 eV (5.1 across c and 6.9 along c). The plasmon is given for light polarised along c, where the crystal conducts best. With the transitions between bands, the lowest plasmon lies at 13.72 eV, where that polarisation's ε₁ rises through zero and ε₂, with the free electrons' part, is 0.61.", "Up to 8 eV, the mean ε₂ of the transitions between bands has local peaks of 11 at 2.2 eV and 9.0 at 4.3 eV. For light polarised along c, the ε₂ of the transitions between bands is already over 1 at 0.3 eV, the lowest energy that is looked at, so no onset is given. A clear window, in which it stays under 1 just above the plasmon, is looked for only where the plasmon lies under 5 eV.", "At 633 nm, depending on the polarisation, it reflects 60% across c and 54% along c, a contrast of 6 points.", "The absorption of a small sphere of it in water has no strong, clear peak between 0.5 and 5 eV, but rises to 79 μm² per μm³ by 5 eV. The sphere's plasmon needs ε₁ near −3.5 and a small ε₂.", "From 2.92 eV to 3.81 eV, ε₁ is negative for one polarisation and positive for another. But to count as hyperbolic it has to be larger in size than ε₂ in both, and no such range is 0.05 eV wide. Within that stretch it comes nearest at 3.28 eV, where ε is 0.96 + 8.4i across c and −4.7 + 4.0i along c.", "The remaining notes are on the crystal's structure and ground state.", "Another structure of this formula, one built by analogy with a form of CeCu₃Al₂, in space group Cmmm, lies 11 meV per atom below the crystal."]}, "run_times": {"this_property": ["r²SCAN single point with independent-particle optics (6 atoms, 704 k-points, 35 empty bands, k·p interpolation between the k-points): 7.6 min on 4 vCPUs (AMD EPYC)."]}}